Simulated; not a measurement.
{"material": "amorphous Hf₀.₉Sr₀.₁O₁.₁₆N₀.₅ on GaN", "family": "amorphous insulators on GaN and silicon carbide", "design": {"channel": "GaN", "host": "Hf", "guest": "Sr", "share": 0.1, "nitrogen": 0.3}, "what": "one cell of amorphous Hf₀.₉Sr₀.₁O₁.₁₆N₀.₅", "formula": "Hf36Sr4N20O46", "method": "Quenched from the melt with the learned potential PET-MAD, which also gave the vibrations, and relaxed with its cell in r²SCAN (our DFT code). The gap with vibrations is from one snapshot, so its difference from the gap at rest is noisy. A gap is at Γ. It passes over one filled level for every 20 anions, and up to as many empty ones that are spread over fewer than ten atoms. The optical permittivity is from r²SCAN in VASP.", "check_against_measurements": {"summary": "Barriers for holes were compared with 18 photoemission values from three groups, mostly of simple oxides on GaN. A change of insulator within one group's values was 0.63 eV off, against 1.03 eV for predicting no change, but among the metal oxides alone it was hardly better than predicting no change. Barriers for electrons failed the same check (1.6 eV off, no better than no change), and oxynitrides, the interface's own dipole and the other properties are unchecked.", "properties": {"barrier for holes": {"bar": "missed, with an error in a change of 0.63 eV, where 0.5 was allowed and predicting no change gives 1.03", "least_change_taken_as_resolved": "0.65 eV"}}, "failed": {"barrier for electrons": "an error in a change of 1.63 eV, against a bar of 0.50 and 1.60 for predicting no change"}}, "known_limit": "Against 12 measured cases on GaN and SiC, ten of this method's conduction edges were within about 0.8 eV, as often high as low. MgO's was about 3 eV too low, and that of an oxide of Al and Ti 1.5 eV too high. So a change in the barrier for electrons between insulators was no better than predicting none.", "caveats": ["By our own rule, a cell is partly crystallised if its cations' strongest Bragg peak is over half a perfect crystal's. Glassy ones have 0.15 to 0.4 of it, and some lie between.", "The hybrid's gaps of these glasses can miss those of real films by about 2 eV either way. Silica's is 9.9 eV against a measured 8.9 (Afanas'ev and Stesmans, 2000), and MgO's barriers on GaN are 2.3 eV for holes and 0.1 for electrons, against a measured 1.2 and 2.8 (Supardan and colleagues, 2019)."], "quench_ps": 13.8, "partly_crystallised": false, "density_g_cm3": 8.467, "optical_permittivity_zz": 4.654, "gap_ev": {"r2scan": 3.047, "hse06": 3.8, "dielectric_dependent_pbe0": 4.277, "dielectric_dependent_pbe0_with_vibrations": 4.126}, "cations": {"Hf": {"anions_around": 5.917, "median_bond_angstrom": 2.117}, "Sr": {"anions_around": 5.25, "median_bond_angstrom": 2.563}}, "largest_force_left_ev_angstrom": 0.064, "structure_from_learned_potential": {"lattice_angstrom": [[11.497, 0.0, 0.0], [0.0, 11.497, 0.0], [0.0, 0.0, 11.497]], "sites_fractional": [["O", 0.4098, 0.6588, 0.7678], ["O", 0.9652, 0.8173, 0.8757], ["O", 0.6385, 0.1338, 0.6402], ["O", 0.9852, 0.0236, 0.3363], ["O", 0.4646, 0.4221, 0.5107], ["O", 0.5357, 0.8682, 0.7022], ["Hf", 0.6589, 0.7889, 0.026], ["Hf", 0.5887, 0.7139, 0.7636], ["Hf", 0.9715, 0.7034, 0.0013], ["Hf", 0.3727, 0.9504, 0.0243], ["Hf", 0.2469, 0.7392, 0.4516], ["Hf", 0.2455, 0.3981, 0.8766], ["Hf", 0.7242, 0.2457, 0.815], ["N", 0.5652, 0.6629, 0.9399], ["O", 0.022, 0.1959, 0.2123], ["O", 0.8882, 0.6124, 0.2681], ["Hf", 0.5978, 0.3903, 0.3759], ["N", 0.8456, 0.1339, 0.5062], ["O", 0.2516, 0.1362, 0.3441], ["Hf", 0.9216, 0.2574, 0.0724], ["O", 0.6283, 0.7595, 0.2169], ["O", 0.3492, 0.4088, 0.7309], ["Hf", 0.1407, 0.2727, 0.3231], ["Hf", 0.4965, 0.308, 0.0883], ["O", 0.1459, 0.8385, 0.336], ["O", 0.5678, 0.6042, 0.6186], ["N", 0.876, 0.8305, 0.2947], ["O", 0.8457, 0.9525, 0.7193], ["O", 0.9808, 0.3111, 0.4024], ["Hf", 0.9713, 0.3979, 0.8173], ["Hf", 0.4232, 0.1012, 0.311], ["Hf", 0.8518, 0.3151, 0.5655], ["O", 0.1083, 0.6181, 0.3875], ["Hf", 0.4114, 0.2043, 0.8283], ["O", 0.798, 0.1488, 0.148], ["O", 0.3649, 0.9618, 0.2075], ["N", 0.3765, 0.3168, 0.9687], ["O", 0.1871, 0.3937, 0.2107], ["Hf", 0.078, 0.4661, 0.0789], ["O", 0.7017, 0.936, 0.5427], ["O", 0.7541, 0.6515, 0.7306], ["N", 0.9823, 0.5434, 0.9202], ["Sr", 0.7471, 0.5233, 0.9264], ["Hf", 0.8678, 0.4499, 0.3319], ["O", 0.6838, 0.3706, 0.5591], ["Sr", 0.3259, 0.5548, 0.2135], ["N", 0.0746, 0.3149, 0.9636], ["Hf", 0.9707, 0.0726, 0.6399], ["N", 0.0036, 0.9181, 0.5477], ["N", 0.2667, 0.8923, 0.5255], ["Hf", 0.5156, 0.2711, 0.5947], ["N", 0.1173, 0.1335, 0.5633], ["O", 0.7862, 0.9367, 0.0559], ["Hf", 0.1055, 0.4947, 0.5337], ["N", 0.2641, 0.5408, 0.9835], ["O", 0.8339, 0.3221, 0.9297], ["O", 0.5576, 0.9362, 0.0698], ["N", 0.3826, 0.1759, 0.6463], ["N", 0.9316, 0.4093, 0.1593], ["N", 0.9105, 0.4905, 0.5172], ["Hf", 0.6712, 0.9747, 0.7197], ["N", 0.2419, 0.6065, 0.5756], ["N", 0.7533, 0.3084, 0.3419], ["O", 0.0171, 0.8437, 0.1157], ["O", 0.8119, 0.4249, 0.7265], ["O", 0.5023, 0.4174, 0.2244], ["Hf", 0.1438, 0.988, 0.4503], ["Hf", 0.4701, 0.8298, 0.2558], ["Hf", 0.8592, 0.9198, 0.4483], ["Hf", 0.6569, 0.0817, 0.4575], ["N", 0.2297, 0.2122, 0.8106], ["O", 0.1997, 0.3622, 0.4725], ["Hf", 0.8747, 0.1766, 0.3304], ["Hf", 0.0282, 0.7289, 0.2702], ["O", 0.3892, 0.7123, 0.3528], ["Hf", 0.6633, 0.0818, 0.049], ["O", 0.7594, 0.0302, 0.3244], ["Hf", 0.3777, 0.6732, 0.9435], ["O", 0.9686, 0.0755, 0.0171], ["N", 0.698, 0.5374, 0.3878], ["O", 0.8053, 0.691, 0.0389], ["Hf", 0.2198, 0.255, 0.6335], ["Sr", 0.3382, 0.9369, 0.7141], ["O", 0.5619, 0.2985, 0.773], ["Hf", 0.7411, 0.5558, 0.5777], ["O", 0.5038, 0.1508, 0.1592], ["N", 0.7249, 0.0807, 0.8771], ["O", 0.0317, 0.0442, 0.809], ["O", 0.7974, 0.7305, 0.4977], ["O", 0.6307, 0.2575, 0.9948], ["O", 0.6953, 0.847, 0.8598], ["O", 0.448, 0.0503, 0.894], ["Hf", 0.1248, 0.1361, 0.9286], ["O", 0.0862, 0.6354, 0.1309], ["O", 0.8848, 0.2226, 0.7197], ["O", 0.5258, 0.9708, 0.366], ["Hf", 0.7525, 0.6983, 0.3295], ["Hf", 0.8827, 0.9711, 0.8936], ["Hf", 0.3961, 0.5422, 0.6318], ["N", 0.5284, 0.2065, 0.4202], ["N", 0.1021, 0.4027, 0.6978], ["O", 0.4019, 0.7548, 0.108], ["Sr", 0.9377, 0.7528, 0.6796], ["O", 0.3173, 0.8347, 0.9087], ["O", 0.236, 0.0524, 0.0226], ["Hf", 0.9159, 0.9659, 0.1795]]}, "structure_after_r2scan": {"lattice_angstrom": [[11.404, -0.331, -0.136], [-0.331, 11.693, 0.082], [-0.136, 0.082, 11.472]], "sites_fractional": [["O", 0.4052, 0.6484, 0.7646], ["O", 0.9647, 0.8221, 0.8728], ["O", 0.6354, 0.129, 0.649], ["O", 0.9789, 0.0283, 0.3383], ["O", 0.4646, 0.4117, 0.5179], ["O", 0.5308, 0.86, 0.7017], ["Hf", 0.6582, 0.7837, 0.0267], ["Hf", 0.5854, 0.7084, 0.7591], ["Hf", 0.9705, 0.7063, 0.9958], ["Hf", 0.369, 0.9411, 0.0199], ["Hf", 0.2404, 0.7435, 0.4437], ["Hf", 0.2614, 0.3885, 0.8956], ["Hf", 0.7265, 0.2382, 0.8185], ["N", 0.5607, 0.659, 0.9386], ["O", 0.0276, 0.2056, 0.2233], ["O", 0.8752, 0.6136, 0.2565], ["Hf", 0.606, 0.3778, 0.376], ["N", 0.8455, 0.1532, 0.5108], ["O", 0.2543, 0.1424, 0.3418], ["Hf", 0.9323, 0.2654, 0.0773], ["O", 0.6206, 0.7505, 0.2137], ["O", 0.3269, 0.415, 0.7329], ["Hf", 0.1527, 0.2818, 0.3286], ["Hf", 0.5157, 0.2978, 0.0942], ["O", 0.1349, 0.8464, 0.3355], ["O", 0.5632, 0.6003, 0.6165], ["N", 0.8689, 0.8309, 0.2891], ["O", 0.8428, 0.9552, 0.7225], ["O", 0.9892, 0.3311, 0.4053], ["Hf", 0.9745, 0.4014, 0.8241], ["Hf", 0.4208, 0.0946, 0.3122], ["Hf", 0.8774, 0.3276, 0.5805], ["O", 0.0953, 0.6243, 0.3818], ["Hf", 0.4119, 0.1971, 0.832], ["O", 0.8082, 0.1427, 0.1501], ["O", 0.3612, 0.958, 0.2025], ["N", 0.3927, 0.3102, 0.9748], ["O", 0.1993, 0.4067, 0.2194], ["Hf", 0.0948, 0.4825, 0.0802], ["O", 0.6989, 0.938, 0.5478], ["O", 0.7509, 0.6472, 0.7303], ["N", 0.9901, 0.5502, 0.9166], ["Sr", 0.7442, 0.5216, 0.9152], ["Hf", 0.8705, 0.4539, 0.3262], ["O", 0.6934, 0.3652, 0.5577], ["Sr", 0.3618, 0.5524, 0.2157], ["N", 0.0842, 0.3217, 0.9704], ["Hf", 0.9655, 0.0778, 0.639], ["N", 0.9916, 0.9254, 0.5489], ["N", 0.2571, 0.8921, 0.5253], ["Hf", 0.5181, 0.2673, 0.5965], ["N", 0.1158, 0.1357, 0.5601], ["O", 0.7844, 0.9349, 0.0582], ["Hf", 0.1008, 0.4931, 0.519], ["N", 0.2689, 0.5345, 0.9963], ["O", 0.84, 0.3239, 0.9324], ["O", 0.5561, 0.93, 0.0736], ["N", 0.3765, 0.1781, 0.653], ["N", 0.9451, 0.4139, 0.1603], ["N", 0.9065, 0.503, 0.5136], ["Hf", 0.6684, 0.9712, 0.7246], ["N", 0.2422, 0.6052, 0.5629], ["N", 0.7551, 0.3118, 0.3202], ["O", 0.0112, 0.8483, 0.1125], ["O", 0.8167, 0.4255, 0.7309], ["O", 0.5113, 0.4087, 0.224], ["Hf", 0.1358, 0.9895, 0.4525], ["Hf", 0.473, 0.8374, 0.2505], ["Hf", 0.8478, 0.9134, 0.4435], ["Hf", 0.6595, 0.0837, 0.4675], ["N", 0.2292, 0.2198, 0.8161], ["O", 0.2105, 0.3665, 0.4782], ["Hf", 0.8765, 0.1828, 0.3342], ["Hf", 0.019, 0.7343, 0.2633], ["O", 0.3832, 0.7236, 0.3478], ["Hf", 0.6681, 0.0746, 0.0518], ["O", 0.7552, 0.0348, 0.334], ["Hf", 0.3744, 0.6722, 0.9395], ["O", 0.9728, 0.0773, 0.0223], ["N", 0.6939, 0.5329, 0.3908], ["O", 0.8022, 0.6895, 0.0304], ["Hf", 0.2168, 0.2601, 0.6359], ["Sr", 0.3388, 0.9344, 0.7113], ["O", 0.5632, 0.2948, 0.776], ["Hf", 0.7385, 0.5464, 0.5762], ["O", 0.5073, 0.1443, 0.1643], ["N", 0.727, 0.0749, 0.8813], ["O", 0.0298, 0.0505, 0.8106], ["O", 0.7895, 0.7368, 0.4919], ["O", 0.6399, 0.2459, 0.9949], ["O", 0.6951, 0.8433, 0.8601], ["O", 0.4496, 0.0441, 0.8926], ["Hf", 0.125, 0.1368, 0.9326], ["O", 0.0836, 0.6467, 0.127], ["O", 0.8823, 0.22, 0.73], ["O", 0.5222, 0.9688, 0.3682], ["Hf", 0.7452, 0.6915, 0.3258], ["Hf", 0.8835, 0.9692, 0.8957], ["Hf", 0.3909, 0.5367, 0.6253], ["N", 0.5299, 0.1997, 0.4245], ["N", 0.0608, 0.3866, 0.6679], ["O", 0.3987, 0.7567, 0.1008], ["Sr", 0.9339, 0.7559, 0.6781], ["O", 0.3121, 0.8277, 0.9002], ["O", 0.2378, 0.044, 0.0104], ["Hf", 0.9193, 0.9698, 0.1787]]}, "run_times": ["r²SCAN and HSE06 on the channel's crystal in our DFT code (4 atoms): 11 s on 16 vCPUs (Intel Xeon).", "melt, quench and vibrations of the glass with PET-MAD, 6 runs (106 atoms): 1,792 to 1,857 s each on 4 vCPUs (AMD EPYC).", "r²SCAN relaxation of the glass in our DFT code, 6 runs (106 atoms): 290 to 1,511 s each on 16 vCPUs (AMD EPYC, Intel Xeon).", "levels of the glass in our DFT code, once with HSE06 and twice with dielectric-dependent PBE0, 6 runs (106 atoms): 630 to 1,438 s each on 16 vCPUs (AMD EPYC, Intel Xeon).", "melt and quench of the insulator on the channel with PET-MAD, 10 runs (282 atoms): 533 to 1,415 s each on 16 vCPUs (AMD EPYC, Intel Xeon).", "r²SCAN relaxation of the stack in our DFT code, 10 runs (372 atoms): 473 to 974 s each on 16 vCPUs (AMD EPYC, Intel Xeon)."]}